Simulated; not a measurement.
{"formula": "C13H7Cl2F4Hg2NO2", "space_group": "P2_1", "property": "relaxed structure and formation energy", "method": {"name": "r²SCAN+rVV10", "program": "dft", "known_error": "On molecular and organic crystals with hydrogen in our tests, none with a Hubbard U, it put 14 formation energies 0.1 eV per atom below their measured enthalpies, and made volumes 5% too small, on average. Its competing phases and elements may have used any of our builds. Put on one zero, their energies agreed within 0.13 meV per atom in nine of ten, but about one magnetic run in fifty ended in another state."}, "notes": ["The values with spin–orbit coupling rest on a further run, with no atom moved. All the others leave it out.", "The hull is built from a list of measured and predicted phases of these elements, in the same method. Most of those were relaxed by a learned potential and then loosely by DFT, which in a few left the potential's cell as it was.", "The formation energy leaves out zero-point energy, which matters with so much hydrogen.", "The cohesive energy is relative to free atoms, and not to free molecules.", "An organic compound can lie far above the hull and still keep, since its bonds change only over high barriers.", "The groups are judged by their atoms' distances, and leave out bonds to metals.", "A label such as H1 counts that element's sites, in the structure's order.", "Our list of phases has no other structure of this formula, so none was compared.", "In a crystal of molecules, the gap in r²SCAN+rVV10 was typically 35 to 45% narrower than by G₀W₀ in our tests."], "structure": {"cell": {"a": 6.906, "b": 7.388, "c": 15.089, "beta": 101.69}, "sites": [["N", "2a", 0.1336, -0.0079, 0.2908], ["H", "2a", 0.0572, 0.8943, 0.1177], ["H", "2a", 0.1072, 0.0857, 0.988], ["H", "2a", 0.2229, 0.401, 0.0151], ["H", "2a", 0.1846, 0.6627, 0.1961], ["H", "2a", 0.2473, 0.3343, 0.2995], ["H", "2a", 0.3305, 0.648, 0.1119], ["H", "2a", 0.4323, 0.5994, 0.2267], ["Hg", "2a", 0.1643, 0.0917, 0.626], ["Hg", "2a", 0.3524, 0.6612, 0.5588], ["C", "2a", 0.1089, 0.0323, 0.1276], ["C", "2a", 0.1357, 0.1403, 0.056], ["C", "2a", 0.154, 0.1059, 0.2141], ["C", "2a", 0.2007, 0.318, 0.0715], ["C", "2a", 0.2177, 0.2828, 0.2309], ["C", "2a", 0.2472, 0.9071, 0.8066], ["C", "2a", 0.2395, 0.3927, 0.1583], ["C", "2a", 0.2485, 0.8819, 0.7159], ["C", "2a", 0.3023, 0.7705, 0.8698], ["C", "2a", 0.3007, 0.5862, 0.1733], ["C", "2a", 0.3105, 0.7148, 0.6877], ["C", "2a", 0.3559, 0.6029, 0.8413], ["C", "2a", 0.3606, 0.5782, 0.7508], ["O", "2a", 0.0279, 0.8567, 0.2746], ["O", "2a", 0.222, 0.0359, 0.3664], ["Cl", "2a", 0.0784, 0.3162, 0.5157], ["Cl", "2a", 0.4103, 0.5999, 0.4148], ["F", "2a", 0.1951, 0.0673, 0.8371], ["F", "2a", 0.3033, 0.798, 0.9573], ["F", "2a", 0.405, 0.4694, 0.9011], ["F", "2a", 0.4219, 0.4159, 0.7265]], "relaxed_in": "r²SCAN+rVV10", "before_relaxation": {"source": "a measured one from the Crystallography Open Database", "space_group": "P2_1", "cell": {"a": 7.124, "b": 7.355, "c": 15.543, "beta": 101.2}, "sites": [["N", "2a", 0.1465, 0, 0.2918], ["H", "2a", 0.0806, 0.9093, 0.1278], ["H", "2a", 0.1268, 0.0973, 0.9944], ["H", "2a", 0.2268, 0.3783, 0.021], ["H", "2a", 0.238, 0.6527, 0.2029], ["H", "2a", 0.2488, 0.3411, 0.2886], ["H", "2a", 0.2845, 0.656, 0.1062], ["H", "2a", 0.4457, 0.5948, 0.1877], ["Hg", "2a", 0.1628, 0.0921, 0.6227], ["Hg", "2a", 0.3551, 0.6589, 0.5575], ["C", "2a", 0.1236, 0.0318, 0.1332], ["C", "2a", 0.1504, 0.1452, 0.0522], ["C", "2a", 0.1646, 0.1161, 0.2119], ["C", "2a", 0.2066, 0.3085, 0.0698], ["C", "2a", 0.2232, 0.2918, 0.2311], ["C", "2a", 0.2391, 0.9043, 0.7966], ["C", "2a", 0.2424, 0.3983, 0.1492], ["C", "2a", 0.2455, 0.8843, 0.7087], ["C", "2a", 0.2932, 0.7682, 0.8573], ["C", "2a", 0.3084, 0.5924, 0.1627], ["C", "2a", 0.3115, 0.7119, 0.6826], ["C", "2a", 0.3508, 0.6043, 0.8319], ["C", "2a", 0.3567, 0.5771, 0.744], ["O", "2a", 0.0461, 0.8605, 0.2753], ["O", "2a", 0.2254, 0.0418, 0.366], ["Cl", "2a", 0.0708, 0.3175, 0.5194], ["Cl", "2a", 0.422, 0.5928, 0.421], ["F", "2a", 0.1849, 0.0658, 0.8259], ["F", "2a", 0.288, 0.7957, 0.9437], ["F", "2a", 0.3964, 0.4687, 0.8898], ["F", "2a", 0.4193, 0.4143, 0.721]]}}, "values": {"formation_energy_eV_per_atom": -0.331, "energy_above_hull_meV_per_atom": 427, "cohesive_energy_eV_per_atom": 4.68, "band_gap_eV": 2.72, "gap_is_direct": false, "least_direct_gap_eV": 2.75, "density_g_per_cm3": 3.34, "volume_Å3_per_atom": 12.16, "magnetic_order": "none", "formation_energy_with_spin_orbit_eV_per_atom": -0.331, "band_gap_with_spin_orbit_eV": 2.72, "least_direct_gap_with_spin_orbit_eV": 2.75, "covalent_groups_of_non_metals_per_formula_unit": {"C7H7NO2": 1, "C6F4": 1}, "dimensions_of_bonding": 0, "is_polar": true, "nearest_neighbours_Å": {"H–C": 1.08, "N–O": 1.22, "C–F": 1.33, "C–C": 1.38, "Hg–C": 2.06, "Hg–Cl": 2.33}, "neighbours": {"N": "2 O at 1.22 and 1.23 Å (124° apart) and 1 C at 1.46 Å", "H1, H2, H3, H4, H5, H6 and H7": "1 C at 1.08 to 1.09 Å", "Hg1 and Hg2": "1 C at 2.06 Å and 3 Cl (1 at 2.33 to 2.34 and 2 at 3.12 to 3.17 Å) [HgCCl₃, with angles of 75 to 178°; more C from 2.95 Å]", "C1, C2, C4 and C5": "1 H at 1.08 Å and 2 C at 1.39 to 1.40 Å (C–C–C 118 to 122°)", "C3": "2 C at 1.39 Å and 1 N at 1.46 Å", "C6, C9, C12 and C13": "1 F at 1.33 to 1.35 Å and 2 C at 1.38 to 1.39 Å", "C7": "3 C (2 at 1.40 and 1 at 1.49 Å)", "C8 and C11": "2 C at 1.38 to 1.40 Å (119° apart) and 1 Hg at 2.06 Å", "C10": "3 H at 1.09 Å and 1 C at 1.49 Å", "O1 and O2": "1 N at 1.22 to 1.23 Å", "Cl1": "4 Hg (1 at 2.34, 1 at 3.16 and 2 at 3.17 Å)", "Cl2": "2 Hg at 2.33 and 3.12 Å (122° apart)", "F1, F2, F3 and F4": "1 C at 1.33 to 1.35 Å"}, "shortest_distances_of_other_pairs_Å": {"Hg–O": 2.94, "Hg–F": 3.07, "Hg–Hg": 3.66}, "lowest_mixture_of_other_formulas": [{"formula": "NH4(HF)3F", "space_group": "R3c", "share_of_atoms": 0.387, "formation_energy_eV_per_atom": -1.365, "structure_is_from": "the Materials Project"}, {"formula": "C", "share_of_atoms": 0.387}, {"formula": "HgCl", "space_group": "I4/mmm", "share_of_atoms": 0.129, "formation_energy_eV_per_atom": -0.738, "structure_is_from": "the Materials Project"}, {"formula": "CO2", "space_group": "Pa-3", "share_of_atoms": 0.097, "formation_energy_eV_per_atom": -1.384, "structure_is_from": "the Materials Project"}], "energy_above_that_mixture_meV_per_atom": 427}, "measured": ["Measured at 100 K: a = 7.124 Å, b = 7.355 Å, c = 15.543 Å and β = 101.20° (Yakovenko et al., Crystal Growth & Design, 2009; COD 4509020). The relaxed volume is 5.6% smaller. In the measured cell, the relaxed fractional coordinates put every atom but H within 0.22 Å of its measured place, and every H within 0.64 Å. A measured place of H is often rough, above all where it was found with X-rays, which hardly see H and put it too near the atom that it is bonded to."], "notes_on_the_results": {"notes": ["DFT reaches this structure both by itself and after a learned potential has taken the relaxation's first steps. No distortion of lower symmetry was looked for, except any that an order of spins or orbitals brings, so the crystal may be unstable against one.", "Its volume ends 6% smaller than in the measured structure from which it began. The calculation leaves out thermal and zero-point expansion.", "Through its 3 Cl, each Hg shares an edge with 1 Hg, and corners with 5 Hg (Hg–Cl–Hg 70 to 163°). That count leaves out N, C, O and F.", "The strongest bonds, judged by their lengths, form separate C₇H₇O₂N and Hg₂C₆Cl₂F₄ groups, and the shortest contact between those is H–H at 2.16 Å. That joins two of one kind of part, and not parts of different kinds. Between atoms other than H it is F–F at 2.91 Å.", "The formation energy is relative to N₂ molecules, H₂ molecules, solid Hg, graphite, O₂ molecules, Cl₂ molecules and F₂ molecules.", "No moments survive from a start with parallel spins.", "The band gap is indirect, from the zone-boundary point k = (0.5, 0, 0) to the zone-boundary point k = (0, 0, 0.5). The least direct gap lies at the zone-boundary point k = (0.5, 0, −0.5). Here k is in the reciprocal axes of the conventional cell."]}, "run_times": {"relaxation_and_ground_state": ["The learned potential PET-MAD, first guess at the structure, which DFT may not use (62 atoms): 55 s on 4 vCPUs (AMD EPYC).", "r²SCAN+rVV10 single point, 3 runs (62 atoms): from 22 s (12 k-points) to 50 s (18 k-points, spin-polarised) on 16 vCPUs (Intel Xeon), summing to 1.9 min.", "r²SCAN+rVV10 relaxation, 5 runs (62 atoms): from 24 s (12 k-points, 3 steps) to 81 s (12 k-points, 14 steps) on 16 vCPUs (Intel Xeon), summing to 4.4 min.", "r²SCAN+rVV10 single point with band energies, 2 runs (62 atoms, 18 k-points): 68 s (bands at 27 k-points) and 97 s (bands at 60 k-points) on 16 vCPUs (Intel Xeon).", "r²SCAN+rVV10+SOC single point with band energies (62 atoms, 12 k-points, bands at 12 k-points): 95 s on 16 vCPUs (Intel Xeon).", "Together these used 2.9 vCPU-hours."]}}